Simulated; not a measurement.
{"formula": "CaMo6Se8", "space_group": "R-3", "property": "optical response and colour of a metal", "method": {"name": "r²SCAN", "program": "dft", "known_error": "In our tests on 21 metals, its reflectance near 633 nm missed the measured one by 4 percentage points in the median, but by 19 to 28 in copper, TiN and AuAl₂, and in an earlier test by 38 in VN."}, "notes": ["The spectrum is that of independent particles, without local fields or spin–orbit coupling. The free electrons' damping isn't calculated, but taken as 0.1 eV. The transitions between bands are smeared by 0.1 eV, and their lifetimes, which would smooth peaks and dips, are left out.", "A reflectance is a flat surface's at normal incidence, and the colour is that of its mirror reflection in daylight. They and ε are means over polarisations. The film is free-standing and has that mean ε, and the sunlight is AM1.5G. The sphere is far smaller than the wavelength, and a value for a range is a mean over photon energy. The dip is the lowest clear local minimum from 390 to 750 nm, and its place is only rough.", "The lowest plasmon is taken as the first energy at which ε₁ rises through zero with an ε₂ under 2, or under 5 if that zero is sharp. The strongest peak of energy loss can lie far higher. Over 8 eV ε₁ often grazes zero, so the plasmon can be many eV wide, and another zero could have counted. Its energy hasn't been tested against measurement."], "values": {"unscreened_plasma_energy_of_free_electrons_eV": 1.06, "polarisation_of_plasmon_and_onset": "along c", "lowest_plasmon_eV": 20.4, "interband_onset_eV": null, "reflectance_percent": {"450 nm": 39, "550 nm": 44, "633 nm": 38, "650 nm": 38}, "permittivity_at_633_nm": {"ε1": 16, "ε2": 5.5}, "dip_in_reflectance": {"wavelength_nm": 460, "reflectance_percent": 37}, "interband_ε2": {"0.5 eV": 10, "0.75 eV": 8.7, "1 eV": 4.9, "1.25 eV": 3.4, "1.5 eV": 2.4, "2 eV": 5.2, "3 eV": 13, "5 eV": 13}, "colour_CIELAB": {"L*": 71, "a*": -6, "b*": 3, "C*": 6}, "sunlight_absorbed_by_an_opaque_piece_percent": 63, "daylight_through_a_10_nm_film_percent": 32, "width_of_hyperbolic_range_eV": 0.0, "absorption_of_a_small_sphere_in_water_um2_per_um3": {"400 to 700 nm": 6.4, "700 to 1350 nm": 2.0}, "mean_interband_ε2_from_800_to_2500_nm": 5.7}, "structure": {"cell": {"a": 9.608, "c": 11.897}, "sites": [["Ca", "3a", 0, 0, 0], ["Mo", "18f", 0.0157, 0.1669, 0.4069], ["Se", "6c", 0, 0, 0.239], ["Se", "18f", 0.0017, 0.3736, 0.251]], "relaxed_in": "r²SCAN", "starting_structure": "a calculated one from the Alexandria database"}, "ground_state": {"method": "r²SCAN", "program": "dft", "energy_above_hull_meV_per_atom": 6, "magnetic_order": "none"}, "notes_on_the_results": {"notes": ["The free electrons' plasma energy is 1.06 eV (1.0 across c and 1.1 along c). The plasmon is given for light polarised along c, where the crystal conducts best. That polarisation's ε₁ first rises through zero at 0.41 eV, but with an ε₂ of 12 that is too damped to count as a plasmon. The lowest zero that is sharp, or has little loss, is the plasmon at 20.40 eV.", "Up to 8 eV, the mean ε₂ of the transitions between bands has local peaks of 14 at 2.4 eV and 16 at 3.6 eV. For light polarised along c, the ε₂ of the transitions between bands is already over 1 at 0.3 eV, the lowest energy that is looked at, so no onset is given. A clear window, in which it stays under 1 just above the plasmon, is looked for only where the plasmon lies under 5 eV.", "Between 0.5 and 5 eV, a small sphere of it in water absorbs with its most prominent peak at 0.92 eV, where its cross-section for each volume is 3.7 μm² per μm³ and ε is 7.5 + 7.4i for the polarisation that absorbs most. By 5 eV that cross-section has risen further, to 40. The sphere's plasmon needs ε₁ near −3.5 and a small ε₂.", "From 4.70 eV to 4.86 eV, ε₁ is negative for one polarisation and positive for another. But to count as hyperbolic it has to be larger in size than ε₂ in both, and no such range is 0.05 eV wide. Within that stretch it comes nearest at 4.79 eV, where ε is 0.74 + 14i across c and −0.71 + 14i along c.", "The remaining notes are on the crystal's structure and ground state.", "The ground state's Fermi level lies about 0.3 eV below a gap of about 1.3 eV, with 2 holes between them for every 15 atoms."]}, "run_times": {"this_property": ["r²SCAN single point with independent-particle optics (15 atoms, 200 k-points, 237 bands, k·p interpolation between the k-points): 2.4 min on 16 vCPUs (Intel Xeon)."]}}